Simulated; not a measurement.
{"formula": "BaPd2S3", "space_group": "P4_12_12", "property": "band gap", "method": {"name": "HSE06, without phonons or spin–orbit coupling, but for the values that name the coupling", "program": "dft", "known_error": "In our tests on nine compounds of Pd, Pt or Ir without moments, none an oxide, fluoride or chloride, HSE06 missed the measured gap by 0.3 eV on average, either way."}, "notes": ["HSE06's band edges were sought on its k-mesh, at points where the ground state's bands lie at or near their edges, and where its own levels pointed to a narrower gap. So a place that symmetry doesn't fix is usually taken from those bands, and is only rough.", "Coordinates of k are in the reciprocal axes of the conventional cell."], "values": {"band_gap_eV": 1.79, "gap_type": "indirect", "valence_top_at": "Γ", "conduction_bottom_at": "near k = (0.34, 0.3, 0)", "least_direct_gap_eV": 2.12, "least_direct_gap_at": "near k = (0.2, 0.04, 0)", "band_gap_with_spin_orbit_eV": 1.79}, "structure": {"cell": {"a": 6.755, "c": 12.565}, "sites": [["Ba", "4a", 0.1934, 0.1934, 0], ["Pd", "8b", 0.0018, 0.2507, 0.3747], ["S", "4a", 0.749, 0.749, 0], ["S", "8b", 0.1832, 0.2522, 0.7499]], "relaxed_in": "r²SCAN", "starting_structure": "a guess, made by putting other elements into a known structure and scaling its cell"}, "ground_state": {"method": "r²SCAN", "program": "dft", "energy_above_hull_meV_per_atom": 18, "band_gap_eV": 0.89, "magnetic_order": "none"}, "notes_on_the_results": {"notes": ["Spin–orbit coupling doesn't change the gap in r²SCAN on this structure, and so is taken not to change HSE06's."]}, "run_times": {"this_property": ["HSE06 single point with band energies (24 atoms, 32 k-points, bands at 3 k-points): 67 s on 32 vCPUs (Intel Xeon).", "r²SCAN+SOC single point with band energies (24 atoms, 36 k-points, with a search for the band edges over many further k-points): 83 s on 16 vCPUs (AMD EPYC).", "Together these used 58 vCPU-minutes.", "Of these, the runs added for a study of the band edges with spin–orbit coupling (methods run: r²SCAN+SOC) used 22 vCPU-minutes.", "A calculation may also rest on runs that weren't added for it."]}}